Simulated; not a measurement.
{"material": "amorphous Si₃N₄", "defect": "As in place of Si", "method": "These results are calculated by density functional theory, in the hybrid HSE06 unless a key names another functional. The film is modelled by 6 periodic cells, with no surface, which were chosen from 32 for a low energy, a wide gap and few dangling bonds. First learned NEP potentials quenched them from the melt at about 20 K/ps and a chosen density, with springs against gas molecules, and the learned PET-MAD-S 1.6 annealed those. r²SCAN then aged each by keeping whichever of over 100 local disturbances lowered it, and r²SCAN+rVV10 relaxed it to zero stress. Plain r²SCAN then relaxed its atoms once more. Each site is a random Si atom of a cell. The film only relaxes about the defect, and isn't melted or annealed with it, so an impurity that was there during growth may be bonded otherwise. Our plane-wave PAW DFT code relaxed each charge at fixed volume and spin, first in r²SCAN (500 eV) from distorted starts and from the neighbouring charges' structures, and then in HSE06 (450 eV) from the best of those, at Γ. Spin–orbit coupling and zero-point motion are left out. Charged cells have Kumagai and Oba's correction, and vertical levels that of Gake et al., both in our own code, with the film's dielectric constants from perturbation theory in r²SCAN, at Γ in one to three of its cells.", "known_error": "In our tests, mostly on vacancies, H and main-group guests in oxides and nitrides, a site's thermodynamic level in HSE06 moved by 0.05 eV in VASP at the same structures (root mean square), by 0.2 in a cell four times as large, and by 0.2 with 60% more starts, which moved a mean of six sites by 0.1. Most hardly moved, and a few by 1 eV or more. Those starts moved HSE06's vertical levels by 0.4 eV, and formation energies in both HSE06 and r²SCAN by 0.2, apart from two sites in Si₃N₄. Where we compared them, HSE06's gaps of such cells lay from about 1.5 eV under measured ones (SiO₂ and AlN) to about 1 over (Nb₂O₅), so whether a level near an edge is in a real film's gap isn't settled.", "check_against_measurements": "We found no measured level of an identified defect in an amorphous nitride. In HSE06, eleven vertical levels in amorphous oxides were 0.9 eV from measured absorption, photoemission and detrapping energies (root mean square), which misses our bar of 0.6, though an absorption also has the attraction that these leave out. The error in a change was 1.2 eV, against 2.1 for predicting none. HSE06's thermodynamic levels in two silicate glasses failed against redox potentials in melts: under 80% of pairs were in order, and changes were worse than predicting none. A melt compensates each charge and these cells don't, and the errors follow the defect's charge, by about 1 eV for each unit.", "definitions": "A level is the Fermi level at which two relaxed charges are equal in energy, whatever barrier lies between them. A vertical level keeps the atoms of its first charge, and has no attraction between electron and hole. Each method's edges are its own highest filled and lowest empty levels of the same cell with nothing added. They can be tail states, and they and the film's own traps can lie on the miscoordinated atoms that a fast quench leaves. U is the level at which a charge gains an electron less that at which it loses one. It is given only at sites where every carrier is on or beside the defect, and the spin on the As changes in both steps with no bond between anions made or broken, so its mean needn't be the difference of the mean levels. A carrier counts as spread if under about half of it lies in a sphere of 15 atoms' volume. So small a cell can't hold a shallow, hydrogen-like state. A state with no unpaired electron is spin-restricted. Each method has its own state of each charge, which is the lowest that it found, except that one with a spread carrier has to be 0.7 eV lower to count, and one with a carrier trapped elsewhere 0.5 eV. Charges that weren't tried can be lower, as the film itself can trap further carriers. A bond is any contact within 0.45 Å of the covalent radii's sum that no third atom bridges at over 80°. Formation energies have the Fermi level at the method's own valence edge, and exchange atoms with black As and Si. They leave out what the glass itself gained, where undoing the defect shows a gain. If the As held all the change, its formal valence would be the charge plus 4. An atom's spin or share is that in its Voronoi cell.", "charges_tried": ["+1", "0", "−1"], "site": "5 of 6", "place_angstrom": [6.94, 5.61, 9.91], "bonds_of_the_Si_that_was_there_in_r2scan": "N at 1.68, N at 1.70, N at 1.70, N at 1.79 Å", "the_host_cells_atoms_by_number_of_bonds_in_r2scan": {"N": {"3": 62, "4": 2}, "Si": {"4": 46, "5": 2}}, "structure_before_relaxing_made_from_the_r2scan_host": {"lattice_angstrom": [[10.525, -0.231, 0.111], [-0.231, 10.888, -0.115], [0.111, -0.115, 10.634]], "positions_angstrom": {"N1": [6.14, 2.13, 5.63], "N2": [4.15, 8.65, 9.41], "N3": [0.0, 9.87, 6.11], "N4": [9.1, 1.1, 1.69], "N5": [2.66, 4.14, 2.03], "N6": [0.7, 3.73, 5.88], "N7": [0.6, 5.98, 2.21], "N8": [2.1, 9.37, 7.78], "N9": [10.3, 8.04, 4.06], "N10": [5.44, 8.87, 4.57], "N11": [0.12, 5.37, 7.87], "N12": [2.52, 6.54, 8.42], "N13": [10.25, 6.74, 10.46], "N14": [2.95, 8.1, 3.12], "N15": [2.86, 10.4, 5.28], "N16": [4.92, 2.4, 8.09], "N17": [0.61, 7.28, 6.35], "N18": [9.26, -0.08, 9.71], "N19": [9.66, 2.34, 9.97], "N20": [4.09, 3.38, 10.2], "N21": [3.01, 10.22, 1.38], "N22": [3.93, 6.18, 0.25], "N23": [1.98, 7.76, 0.43], "N24": [7.97, 9.68, 3.12], "N25": [8.22, 8.2, 5.68], "N26": [0.35, 0.19, 3.72], "N27": [6.12, 10.61, 1.55], "N28": [1.26, 1.12, 6.49], "N29": [5.15, 4.62, 6.05], "N30": [10.47, 2.83, 3.38], "N31": [7.03, 5.16, 3.85], "N32": [1.1, 1.26, 0.99], "N33": [8.49, 5.02, 9.68], "N34": [3.44, 2.35, 5.84], "N35": [2.41, 1.85, 3.49], "N36": [1.78, 5.57, 4.56], "N37": [8.13, 8.81, 0.47], "N38": [6.83, 9.54, 8.66], "N39": [6.42, 5.4, 0.99], "N40": [5.69, 7.95, 1.97], "N41": [5.95, 7.3, 7.39], "N42": [8.55, 3.98, 1.61], "N43": [3.24, 7.78, 5.89], "N44": [8.38, 3.35, 5.62], "N45": [6.32, 7.19, 10.03], "N46": [8.67, 6.76, 2.26], "N47": [4.72, 10.14, 7.23], "N48": [7.15, 2.58, 10.06], "N49": [4.84, 0.74, 3.73], "N50": [4.03, 1.66, 1.36], "N51": [7.44, 1.88, 3.26], "N52": [3.21, 0.65, 9.47], "N53": [7.64, 5.71, 6.67], "N54": [7.04, 10.66, 5.75], "N55": [5.97, 4.81, 8.76], "N56": [2.23, 3.36, 8.13], "N57": [9.67, 5.49, 4.77], "N58": [7.55, 1.21, 7.78], "N59": [4.93, 3.42, 3.47], "N60": [4.44, 6.27, 3.86], "N61": [1.66, 4.91, 10.36], "N62": [8.75, 7.65, 8.43], "N63": [0.15, 9.09, 1.59], "N64": [9.34, 1.27, 5.51], "Si65": [6.0, 5.54, 7.22], "Si66": [1.6, 10.38, 6.49], "Si67": [8.34, 9.19, 9.41], "Si68": [9.95, 9.41, 3.14], "Si69": [3.11, 4.68, 0.42], "Si70": [2.07, 8.8, 1.75], "Si71": [3.39, 1.04, 4.69], "Si72": [2.76, 0.76, 0.57], "Si73": [5.68, 3.25, 9.38], "Si74": [6.44, 10.62, 7.35], "Si75": [1.4, 4.75, 3.05], "Si76": [4.68, 0.23, 2.08], "Si77": [8.56, 3.54, 10.53], "Si78": [7.62, 5.35, 2.2], "Si79": [7.73, 0.42, 2.46], "Si80": [8.31, 1.43, 9.26], "Si81": [0.03, 0.45, 5.46], "Si82": [3.52, 10.02, 8.53], "Si83": [10.05, 1.04, 0.24], "Si84": [0.92, 6.4, 0.55], "Si85": [4.72, 7.88, 3.34], "Si86": [3.43, 2.38, 8.95], "Si87": [5.4, 6.75, 0.8], "Si88": [5.9, 2.08, 3.99], "Si89": [7.67, 7.37, 7.05], "Si90": [4.92, 2.91, 6.47], "Si91": [7.75, 1.63, 6.09], "Si92": [7.14, 9.31, 4.81], "Si93": [3.21, 7.25, 9.87], "Si94": [9.61, 6.15, 8.97], "Si95": [9.91, 2.84, 5.18], "Si96": [3.59, 2.8, 2.58], "Si97": [9.41, 7.81, 1.01], "Si98": [4.15, 9.3, 5.74], "Si99": [8.1, 4.95, 5.23], "Si100": [0.47, 5.53, 5.91], "Si101": [5.34, 4.91, 4.3], "Si102": [8.87, 2.61, 2.54], "Si103": [2.08, 7.7, 7.17], "Si104": [0.91, 1.52, 2.78], "Si105": [9.96, 6.51, 3.39], "Si106": [2.89, 6.87, 4.43], "Si107": [6.92, 9.07, 1.65], "Si108": [1.61, 4.97, 8.63], "Si109": [10.02, 8.13, 5.72], "Si110": [5.72, 8.21, 8.82], "Si111": [1.89, 2.71, 6.55], "As112": [6.94, 5.61, 9.91]}}, "gap_in_hse06_ev": 4.1, "gap_in_r2scan_ev": 3.12, "levels": [{"charges": "+1/0", "above_valence_edge_in_hse06_ev": 1.69, "below_conduction_edge_in_hse06_ev": 2.41, "above_valence_edge_in_r2scan_ev": 0.88}, {"charges": "0/−1", "above_valence_edge_in_hse06_ev": 1.14, "below_conduction_edge_in_hse06_ev": 2.97, "above_valence_edge_in_r2scan_ev": 0.57}, {"charges": "+1/−1", "above_valence_edge_in_hse06_ev": 1.41, "below_conduction_edge_in_hse06_ev": 2.69, "above_valence_edge_in_r2scan_ev": 0.73}], "vertical_levels": [{"from_charge": "0", "to_charge": "+1", "above_valence_edge_in_hse06_ev": -0.2, "below_conduction_edge_in_hse06_ev": 4.3, "notes_on_hse06": ["Here it lies within the valence band."]}, {"from_charge": "0", "to_charge": "−1", "above_valence_edge_in_hse06_ev": 2.21, "below_conduction_edge_in_hse06_ev": 1.89}, {"from_charge": "−1", "to_charge": "0", "above_valence_edge_in_hse06_ev": 0.3, "below_conduction_edge_in_hse06_ev": 3.8}], "u_by_charge_in_hse06_ev": {"0": -0.55}, "states_in_hse06": [{"charge": "+1", "unpaired_electrons": 0, "lowest_of_the_charges_tried_at_fermi_levels": "below 1.41 eV", "formation_energy_in_r2scan_ev": 4.03, "correction_included_in_hse06_ev": 0.32, "bonds_of_the_added_As": "N at 1.73, N at 1.75, N at 1.75, N at 1.83 Å", "unpaired_electrons_tried_in_either_method": [0], "starts": {"HSE06": 1, "r²SCAN": 13}, "largest_force_ev_per_angstrom": 0.006}, {"charge": "0", "unpaired_electrons": 1, "carriers": "on or beside the defect", "formation_energy_in_r2scan_ev": 4.91, "bonds_of_the_added_As": "N at 1.77, N at 1.80, N at 1.87, N at 2.26 Å", "atoms_with_most_spin": [{"atom": "As112", "spin": 0.34}, {"atom": "N45", "spin": 0.25, "from_the_added_atom_angstrom": 2.3, "bonds": "Si at 1.75, Si at 1.75, Si at 1.78, As at 2.26 Å"}, {"atom": "N33", "spin": 0.12, "from_the_added_atom_angstrom": 1.8, "bonds": "Si at 1.71, Si at 1.76, As at 1.77 Å"}], "unpaired_electrons_tried_in_either_method": [1], "starts": {"HSE06": 1, "r²SCAN": 14}, "largest_force_ev_per_angstrom": 0.021, "relaxed_positions_of_atoms_that_moved_over_0.15_angstrom": {"N2": [4.01, 8.7, 9.38], "N24": [8.12, 9.75, 3.32], "N33": [8.64, 4.88, 9.63], "N45": [6.05, 7.71, 10.32], "N51": [7.4, 1.72, 3.22], "Si79": [7.74, 0.2, 2.46], "Si107": [6.51, 8.9, 0.98], "Si110": [5.6, 8.39, 8.78], "As112": [7.13, 5.78, 9.84]}}, {"charge": "−1", "unpaired_electrons": 0, "carriers": "on or beside the defect", "lowest_of_the_charges_tried_at_fermi_levels": "above 1.41 eV", "formation_energy_in_r2scan_ev": 5.48, "correction_included_in_hse06_ev": 0.03, "bonds_of_the_added_As": "N at 1.79, N at 1.83, N at 1.93 Å", "unpaired_electrons_tried_in_either_method": [0, 2], "starts": {"HSE06": 1, "r²SCAN": 18}, "largest_force_ev_per_angstrom": 0.038, "relaxed_positions_of_atoms_that_moved_over_0.15_angstrom": {"N2": [3.96, 8.69, 9.26], "N24": [8.13, 9.75, 3.34], "N33": [8.67, 4.82, 9.61], "N40": [5.83, 7.79, 2.17], "N41": [5.96, 7.27, 7.6], "N45": [5.9, 7.91, 10.45], "Si79": [7.74, 0.21, 2.5], "Si107": [6.51, 8.91, 1.05], "Si110": [5.61, 8.38, 8.85], "As112": [7.16, 5.76, 9.79]}}]}